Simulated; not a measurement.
{"formula": "SiAs2Te4", "space_group": "R-3m", "property": "Seebeck coefficient against doping and temperature", "of": {"carriers": "electrons"}, "method": {"name": "Boltzmann equation at a constant relaxation time, on HSE06's bands with spin–orbit coupling, as our own script fitted them to its levels and r²SCAN's", "program": "The DFT code and BoltzTraP2 26.3.1", "known_error": "In our tests on five undoped semimetals at 300 K, it had the wrong sign in two, and missed the measured coefficients by 8 to 79 μV/K, while it gave another, Fe₂VAl, a false gap of about 1 eV. In later tests with the DFT code on ScAs and WSi₂, whose bands overlap by over 1 eV, it had the right signs, and missed their small coefficients by up to 7 μV/K. Our only test on a doped crystal whose bands overlap by over 0.1 eV in r²SCAN was Cu₃SbSe₄, which is really a semiconductor, and there it missed measured coefficients by up to 370 μV/K."}, "notes": ["BoltzTraP2 interpolated the bands from 737 k-points that symmetry leaves distinct, and misses further points near the edges by about 4 meV.", "The undoped values hang on the gap, and the coefficient above all on the assumption that electrons and holes have the same relaxation time.", "Each mass is that of one parabolic band with as many electrons and the same conductivity or Seebeck coefficient. Those are of the electrons alone, and count the undoped crystal's own among them.", "The values without an axis are for grains of all orientations side by side.", "While one sign of carrier conducts, the coefficient depends on how the relaxation time changes with energy, and not on its length. The second set of values has scattering in proportion to the density of states, which in doped crystals missed measurements by more, nearly always falling short, and sometimes had the wrong sign.", "Doping only moves the Fermi level in the static crystal's bands, which is crude at 10²¹ per cm³. Phonon drag and polarons are left out, and whether the crystal can be so doped or so heated isn't calculated."], "caution": "Some of these results are doubtful; see the notes after them.", "values": {"net_doping_per_cm3": [1e+18, 1e+19, 1e+20, 1e+21], "seebeck_coefficient_microvolt_per_K": {"300 K": [-106, -192, -89, -55], "600 K": [-52, -86, -156, -97], "900 K": [-52, -63, -143, -128]}, "seebeck_coefficient_with_scattering_by_density_of_states_microvolt_per_K": {"300 K": [-22, -80, -43, -1], "600 K": [-26, -37, -64, -2], "900 K": [-30, -33, -51, -17]}, "seebeck_coefficient_by_axis_microvolt_per_K": {"a": {"300 K": [-156, -205, -88, -50], "600 K": [-90, -118, -154, -88], "900 K": [-74, -85, -149, -117]}, "c": {"300 K": [107, -86, -102, -76], "600 K": [96, 59, -169, -133], "900 K": [31, 17, -116, -170]}}, "conductivity_over_relaxation_time_1e18_per_ohm_m_s": {"300 K": [2.1, 3.8, 23, 140], "600 K": [8.5, 9.0, 21, 130], "900 K": [19, 20, 25, 120]}, "conductivity_over_relaxation_time_by_axis_1e18_per_ohm_m_s": {"a": {"300 K": [2.5, 5.0, 32, 160], "600 K": [10, 11, 27, 150], "900 K": [23, 23, 31, 140]}, "c": {"300 K": [1.2, 1.2, 6.3, 81], "600 K": [5.2, 4.9, 7.4, 78], "900 K": [12, 12, 13, 76]}}, "undoped_seebeck_coefficient_microvolt_per_K": {"300 K": -80, "600 K": -48, "900 K": -51}, "undoped_seebeck_coefficient_with_scattering_by_density_of_states_microvolt_per_K": {"300 K": -9, "600 K": -25, "900 K": -30}, "undoped_seebeck_coefficient_by_axis_microvolt_per_K": {"a": {"300 K": -135, "600 K": -86, "900 K": -73}, "c": {"300 K": 128, "600 K": 99, "900 K": 33}}, "undoped_conductivity_over_relaxation_time_1e18_per_ohm_m_s": {"300 K": 2.0, "600 K": 8.5, "900 K": 19}, "undoped_conductivity_over_relaxation_time_by_axis_1e18_per_ohm_m_s": {"a": {"300 K": 2.3, "600 K": 10, "900 K": 23}, "c": {"300 K": 1.2, "600 K": 5.2, "900 K": 12}}, "undoped_carriers_of_each_sign_per_cm3": {"300 K": 3.6e+18, "600 K": 2.3e+19, "900 K": 6.8e+19}, "fermi_level_above_the_conduction_band_bottom_eV": {"300 K": [-0.01, 0.02, 0.12, 0.33], "600 K": [-0.01, 0.0, 0.09, 0.31], "900 K": [-0.01, 0.0, 0.05, 0.28]}, "conductivity_mass_in_electron_masses": {"300 K": [0.086, 0.089, 0.12, 0.21], "600 K": [0.13, 0.13, 0.15, 0.22], "900 K": [0.17, 0.17, 0.18, 0.24]}, "seebeck_mass_in_electron_masses": {"300 K": [0.62, 0.63, 0.68, 1.9], "600 K": [0.77, 0.77, 0.85, 1.7], "900 K": [1.1, 1.1, 1.1, 1.7]}, "highest_power_factor_over_relaxation_time_1e10_W_per_m_K2_s": {"300 K": 42, "600 K": 120, "900 K": 200}, "doping_at_that_power_factor_per_cm3": {"300 K": 1e+21, "600 K": 1e+21, "900 K": 1e+21}, "seebeck_coefficient_at_that_power_factor_microvolt_per_K": {"300 K": -55, "600 K": -97, "900 K": -128}, "with_a_coefficient_of_at_least_100_microvolt_per_K": {"highest_power_factor_over_relaxation_time_1e10_W_per_m_K2_s": {"300 K": 22, "600 K": 120}, "doping_at_that_power_factor_per_cm3": {"300 K": 4e+19, "600 K": 9e+20}, "seebeck_coefficient_at_that_power_factor_microvolt_per_K": {"300 K": -138, "600 K": -101}}, "gap_of_these_bands_eV": 0.02}, "structure": {"cell": {"a": 4.058, "c": 39.458}, "sites": [["Si", "3a", 0, 0, 0], ["As", "6c", 0, 0, 0.4227], ["Te", "6c", 0, 0, 0.1294], ["Te", "6c", 0, 0, 0.2918]], "relaxed_in": "r²SCAN+rVV10", "starting_structure": "a calculated one from the Alexandria database"}, "ground_state": {"method": "r²SCAN+rVV10", "program": "dft", "energy_above_hull_meV_per_atom": 113, "magnetic_order": "none"}, "notes_on_the_results": {"notes": ["The bands are r²SCAN's, corrected by a fit to HSE06's own levels at 72 k-points. Near the edges the fit misses a point that is left out of it by about 11 meV, on average.", "The bands have a gap of 0.02 eV, against an overlap of 0.14 eV in r²SCAN with spin–orbit coupling. A narrow gap or an overlap can change much with the method, and these results with it. HSE06 was made self-consistent on a thin k-mesh, which can widen a narrow gap by about 0.05 eV.", "Within 0.3 eV of their bottom, the conduction bands have minima at the zone-boundary point k = (0, 0, 1.5) (one valley), at a point near k = (0.07, 0.07, 1.5) (6 valleys, 0.02 eV higher), at a point near k = (0, 0.06, 0.22) (6 valleys, 0.03 eV higher), at the zone-boundary point k = (0.5, 0, 0.5) (3 valleys, 0.23 eV higher) and further off at other points. Here k is in the reciprocal axes of the conventional cell. Valleys with a barrier of under 15 meV between them count as one.", "If the real crystal has a gap, even HSE06 may leave it too narrow or closed, since the structure was relaxed without one, which can move the bonds that set it.", "The undoped crystal's own electrons and holes change the coefficient by 10 μV/K or more up to 10¹⁹ per cm³ at 300 K, up to 10²⁰ at 600 K and up to 10²⁰ at 900 K, and the second set's often at heavier doping and lower temperature too. Those values hang on the gap, and on giving electrons and holes the same relaxation time.", "The highest power factor is sought among the dopings of 10¹⁷ to 10²¹ per cm³ that give the coefficient the carriers' own sign, and leave the Fermi level within 0.5 eV of the gap. At 300, 600 and 900 K it is still rising at one of those limits. At 300 and 600 K its coefficient is under 100 μV/K in size, so the carriers' own conduction of heat would leave a poor thermoelectric.", "The remaining notes are on the crystal's structure and ground state.", "The ground state's bands, in r²SCAN+rVV10, touch or overlap only slightly, and that functional can close a real gap."]}, "run_times": {"this_property": ["r²SCAN single point, 2 runs (7 atoms): 6 s (64 k-points) and 9 s (256 k-points) on 4 vCPUs (AMD EPYC).", "r²SCAN single point with band energies, 4 runs (7 atoms, 128 k-points): from 10 s (bands at 90 k-points) to 16 s (bands at 110 k-points) on 4 vCPUs (AMD EPYC), summing to 52 s.", "r²SCAN single point with band energies (7 atoms, 128 k-points, bands at 499 k-points): 8 s on 16 vCPUs (AMD EPYC).", "r²SCAN+SOC single point with band energies, 9 runs (7 atoms, 98 k-points): from 13 s (bands at 30 k-points) to 30 s (bands at 130 k-points) on 16 vCPUs, summing to 3.3 min.", "r²SCAN+SOC single point with band energies, 2 runs (7 atoms, 98 k-points, bands at 4 k-points): 14 s each on 4 vCPUs (AMD EPYC).", "Gaussian-process model of a hybrid's correction to the bands, 4 runs: 3 s each on 4 vCPUs (AMD EPYC), summing to 12 s.", "HSE06+SOC single point with band energies, 3 runs (7 atoms, 16 k-points, light settings): from 1.9 min (bands at 20 k-points) to 2.6 min (bands at 28 k-points) on 16 vCPUs (AMD EPYC), summing to 6.8 min.", "BoltzTraP2, band interpolation and Boltzmann transport (7 atoms, 8 bands, 737 irreducible k-points): 25 s on 4 vCPUs (AMD EPYC).", "BoltzTraP2, band interpolation and search for valleys (7 atoms, 8 bands, 737 irreducible k-points): 23 s on 4 vCPUs (AMD EPYC).", "Together these used 2.9 vCPU-hours."]}}